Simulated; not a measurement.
{"formula": "K2Y2PaSe6", "space_group": "C2/m", "property": "refractive index and optical absorption", "method": {"name": "r²SCAN+rVV10 by independent particles, moved to HSE06's gap, without excitons, local fields, phonons or spin–orbit coupling", "program": "dft", "known_error": "We have no test on magnets, and in our tests on 54 other crystals with direct gaps over 1.2 eV, it missed the refractive index measured below the gap by 3% on average."}, "notes": ["Spin–orbit coupling, which is left out, splits a partly filled f shell, and may change the gap and this spectrum markedly.", "The onsets share the error of HSE06's gap. We have no test on such magnets, and in our tests on four magnetic dioxides of actinides HSE06 missed the measured gap by 0.3 eV on average.", "Coordinates of k are in the reciprocal axes of the conventional cell.", "The remaining notes are on the crystal's structure and ground state.", "Few compounds of Pa have been made, so a missing competing phase is likelier than usual.", "A partly filled 5f shell has several states in r²SCAN, and a calculation can end in one that is up to 0.1 eV per atom above the lowest, with another gap and another ranking of the magnetic orders.", "r²SCAN puts the filled 5f levels of protactinium too high and the empty ones too low, so the real gap may be much wider than r²SCAN's.", "With spin–orbit coupling a gap in r²SCAN+rVV10 is usually too narrow, so it needn't be nearer the real one than the gap without.", "r²SCAN+rVV10 can choose the wrong magnetic order, or give one to a crystal that really has none."], "caution": "Some of these results are doubtful; see the notes after them.", "structure": {"cell": {"a": 7.205, "b": 12.474, "c": 8.041, "beta": 107.48}, "sites": [["K", "4g", 0, 0.1675, 0], ["Y", "4h", 0, 0.3335, 0.5], ["Pa", "2c", 0, 0, 0.5], ["Se", "4i", 0.2637, 0, 0.2948], ["Se", "8j", 0.2348, 0.1664, 0.7053]], "relaxed_in": "r²SCAN+rVV10", "starting_structure": "a calculated one from the Alexandria database"}, "values": {"refractive_index_at_long_wavelengths": 2.18, "electronic_permittivity": 4.77, "refractive_index_at_589_nm": 2.39, "refractive_index_at_589_nm_by_polarisation": {"perpendicular to the ab plane": 2.16, "along b": 2.49, "along a": 2.5}, "birefringence_at_long_wavelengths": 0.172, "birefringence_at_589_nm": 0.343, "abbe_number": null, "onset_of_direct_absorption_at_1_per_μm_eV": 2.14, "onset_above_band_gap_eV": 0.04, "onset_of_direct_absorption_at_10_per_μm_eV": 4.35, "direct_absorption_at_589_nm_per_μm": 0, "efficiency_of_an_ideal_solar_cell_0.5_μm_thick_by_direct_absorption_percent": 14.4}, "ground_state": {"method": "r²SCAN+rVV10", "program": "dft", "energy_above_hull_meV_per_atom": 14, "magnetic_order": "ferromagnetic", "kind_of_order_is_decided_in_this_method": false}, "notes_on_the_results": {"notes": ["Every transition is moved up by 1.32 eV, which makes the least direct gap 2.11 eV, as in HSE06. That is also its band gap.", "The transition across r²SCAN+rVV10's least direct gap, at the zone-boundary point k = (0, 1, 0), is weak: its Kane energy 2|p|²/m is 0.04 eV, as a mean over polarisations. The first transition at that point whose mean Kane energy is 1 eV or more lies 2.30 eV higher.", "Some polarisation reaches 1 per μm at 2.13 eV, but from 3.39 to 4.07 eV none does, and only at 4.14 eV do they all. The first polarisation lies along a and the last at 5° from c, 67° apart. In between, the strongest absorption falls back to 0.01 per μm, at 3.52 eV.", "Up to 9 eV, the mean ε₂, smoothed by 0.1 eV, has peaks of 0.73 at 2.3 eV, 7.0 at 4.8 eV and 7.1 at 8.0 eV.", "The mean index doesn't rise from 656 nm to 486, where it is 2.29 and 2.27, so it has no Abbe number.", "Sunlight (AM1.5G) offers 12.4 mA/cm² above the band gap of 2.11 eV, of which a film 500 nm thick on a mirror, with no reflection at its front, absorbs 8.7. With only the radiative loss of a perfect absorber with that gap, a film's efficiency would be 14.4%. That is as uncertain as the absorption near the edge.", "The shift exceeds the gap that it corrects, so the strength of the absorption near the edge is uncertain. Where that absorption is strong, the index is uncertain too, even at long wavelengths. In a magnet one shift for all transitions is crude, and those within an ion's own shell, which colour many such crystals, are missing. With Pa, spin–orbit coupling could lower the edge by anything from almost nothing to about 1.2 eV, and no value from this spectrum is corrected for that. If p, d or f levels of Pa form a band edge, spin–orbit coupling mixes them, which can brighten a weak or forbidden transition, though not one that parity forbids, and can shrink the spread between polarisations. r²SCAN+rVV10 misplaces the f levels of Pa, so the transitions from or to them are unreliable.", "A weaker band lies below the main absorption, and the onset at 1 per μm may be either's.", "The remaining notes are on the crystal's structure and ground state.", "The ground state's moments on protactinium are the spins alone, without the orbital moments that spin–orbit coupling brings. The real moments on protactinium, and their order, may be quite different, or they may vanish.", "The magnetic order is undecided, since the lowest states are too close to rank with confidence."]}, "run_times": {"this_property": ["HSE06 single point with band energies, 2 runs (11 atoms, 3×3×3 k-mesh, bands at 5 k-points, spin-polarised): 3.1 to 4.1 min each on 16 vCPUs (AMD EPYC).", "PBEsol+U single point, 2 runs (11 atoms, 8 k-points, spin-polarised): 13 s to 3.0 min each on 4 vCPUs (Intel Xeon).", "PBEsol+U search for the lowest filling of the orbitals (11 atoms, 8 k-points, spin-polarised, light settings): 20 s on 4 vCPUs (Intel Xeon).", "r²SCAN+rVV10 single point with independent-particle optics, 2 runs (11 atoms, 108 k-points, spin-polarised): 59 s (1 k-point for the optics, 41 empty bands) and 7.2 min (83 empty bands, k·p interpolation between the k-points) on 16 vCPUs (AMD EPYC).", "Together these used 4.3 vCPU-hours."]}}